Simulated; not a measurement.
{"formula": "Ca2ScWO6", "space_group": "C2/m", "property": "Bader charges", "method": {"name": "r²SCAN+U (U = 3 eV on W), with Bader's analysis of the density", "program": "our DFT code", "known_error": "In our tests on over 100 crystals, our DFT code's and VASP's mean charges of an element differed by 0.01 e in the median, and by about 0.3 e at most, in perchlorates, where our DFT code's match a calculation with all the electrons."}, "notes": ["A Bader charge is not an oxidation state: in a salt it's usually smaller, and in an alloy it also counts how the atoms share the space.", "Our own script averages the atoms' charges, and gives any maximum of the density on a bond between two like atoms of a non-metal or metalloid to those atoms.", "The values leave out spin–orbit coupling.", "The remaining notes are on the crystal's structure and ground state.", "The gap in r²SCAN+U may be too narrow, but a U on Mo or W can also open a gap in a crystal that is really a metal.", "The magnetic orders were compared without spin–orbit coupling, which is strong on W, and can change which is lowest.", "r²SCAN+U can choose the wrong magnetic order, or give one to a crystal that really has none.", "A U can give moments to a compound with one d electron that really has none, as it does the metal SrVO₃, and VO₂, whose ions really pair."], "caution": "The crystal's structure or ground state is in some doubt; see the notes after the results.", "structure": {"cell": {"a": 9.564, "b": 5.631, "c": 5.593, "beta": 125.75}, "sites": [["Ca", "4i", 0.2492, 0, 0.7742], ["Sc", "2a", 0, 0, 0], ["W", "2d", 0, 0.5, 0.5], ["O", "4i", 0.2645, 0, 0.3686], ["O", "8j", 0.059, 0.254, 0.805]], "relaxed_in": "r²SCAN+U (U = 3 eV on W)", "starting_structure": "a calculated one from the Alexandria database"}, "values": {"mean_charges_e": {"Ca": 1.61, "Sc": 2.09, "W": 2.87, "O": -1.36}, "mean_basin_volumes_Å3": {"Ca": 12.0, "Sc": 8.1, "W": 9.5, "O": 13.4}}, "ground_state": {"method": "r²SCAN+U", "program": "our DFT code", "energy_above_hull_meV_per_atom": 34, "magnetic_order": "antiferromagnetic"}, "notes_on_the_results": {"notes": ["The remaining notes are on the crystal's structure and ground state.", "The lowest calculated mixture of competing phases rests on the fitted energy of W, with which that metal's compounds are usually off by 0.1 eV for each of its atoms, and seldom by over 0.3. Alloys and other metal-rich compounds of W are left out in r²SCAN+U, and one of them might lower the mixture."]}, "run_times": {"this_property": ["Our DFT code, r²SCAN+U single point with Bader charges (20 atoms, 196 k-points, spin-polarised): 84 s on 16 vCPUs (AMD EPYC)."]}}